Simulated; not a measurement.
{"formula": "Li2ZrF6", "space_group": "P-31m", "property": "relaxed structure and ground state", "method": {"name": "r²SCAN+rVV10", "program": "dft", "in_general": "The crystal is relaxed with density functional theory in a plane-wave PAW code, using r²SCAN+rVV10, with spin. That is r²SCAN, a meta-GGA functional, with the nonlocal rVV10 term for dispersion forces. DFT starts from a learned potential's guess (PET-MAD or PET-OMat) where that lies near the starting structure, and from the starting structure too where the guess goes far. A few collinear magnetic orders are tried wherever a moment survives, and the relaxation keeps the starting symmetry unless such an order lowers it. All this is at 0 K, for perfectly ordered crystals, without zero-point energy, spin–orbit coupling or a Hubbard U."}, "values": {"volume_Å3_per_atom": 10.77, "density_g_per_cm3": 3.75, "formation_energy_eV_per_atom": -3.719, "cohesive_energy_eV_per_atom": 5.34, "band_gap_eV": 7.49, "least_direct_gap_eV": 7.57, "magnetic_order": "none"}, "structure": {"cell": {"a": 4.921, "c": 4.624}, "sites": [["Li", "2c", "1/3", "2/3", 0], ["Zr", "1b", 0, 0, 0.5], ["F", "6k", 0.3322, 0, 0.2427]], "relaxed_in": "r²SCAN+rVV10", "starting_structure": "a measured one from the Crystallography Open Database", "before_relaxation": {"space_group": "P-31m", "cell": {"a": 4.973, "c": 4.658}, "sites": [["Li", "2c", "1/3", "2/3", 0], ["Zr", "1b", 0, 0, 0.5], ["F", "6k", 0.3276, 0, 0.245]]}}, "measured": ["Measured at an unlisted temperature: a = 4.973 Å and c = 4.658 Å (Brunton, Acta Crystallographica B 29, 2294, 1973; COD 2106851). The relaxed volume is 2.8% smaller. In the measured cell, the relaxed fractional coordinates put every atom within 0.03 Å of its measured place."], "notes_on_the_results": {"notes": ["Relaxed Li₂ZrF₆: space group P-31m, 9 atoms in the primitive cell, 10.77 Å³ per atom, 3.75 g/cm³", "Neighbours: Li has 6 F at 1.99 Å [LiF₆ octahedron]. Zr has 6 F at 2.02 Å [ZrF₆ octahedron]. F has 2 Li at 1.99 Å and 1 Zr at 2.02 Å. The shortest Li–Li distance is 2.84 Å and Li–Zr 3.66 Å.", "Formation energy: −3.719 eV per atom, from bcc Li (space group Im-3m), ω-Zr (space group P6/mmm, lower in r²SCAN+rVV10 than its usual form) and F₂ molecules.", "Magnetism: no moments survive from a start with parallel spins.", "Band gap (r²SCAN+rVV10): 7.49 eV, indirect, from Γ to M. The least direct gap is 7.57 eV, at a point near k = (0.44, 0, 0). Here k is in the reciprocal axes of the conventional cell."]}, "run_times": {"this_calculation": ["r²SCAN+rVV10 single point, 2 runs (9 atoms): 4 s (5×5×5 k-mesh, spin-polarised) and 5 s (8×8×8 k-mesh) on 4 vCPUs (AMD EPYC).", "r²SCAN+rVV10 relaxation (9 atoms, 5×5×5 k-mesh, 10 steps): 7 s on 4 vCPUs (AMD EPYC).", "r²SCAN+rVV10 single point with band energies, 3 runs (9 atoms, 5×5×5 k-mesh): from 3 s (bands at 21 k-points) to 6 s (bands at 106 k-points) on 4 vCPUs (AMD EPYC), summing to 13 s.", "Together these used 1.9 vCPU-minutes."]}}